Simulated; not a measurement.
{"formula": "Sn2S3", "space_group": "P2_1/m", "property": "dielectric response", "method": {"name": "r²SCAN perturbation theory for the field, and r²SCAN+rVV10 finite displacements for the vibrations, at 0 K", "program": "dft", "known_error": "In our tests against measurements, in r²SCAN, electronic permittivities of main-group and closed-shell compounds were typically 4% too high (65 crystals), and static ones from 20 to 40 were 16% off (20, mostly measured at room temperature)."}, "notes": ["In our tests on crystals that have gaps under 1.5 eV and no Pb or Bi, the electronic permittivity was up to 40% off.", "The indices and the reflectance, at normal incidence, hold well below the gap and above the vibrations, and the polarisability is by Clausius and Mossotti's relation. A single permittivity is a mean over directions, and the single index and the reflectance follow from the mean electronic permittivity. The principal indices are listed lowest first, and the birefringence is their spread.", "Tensors have x along a and y in the plane of a and b, and a Born tensor is that of the atom at its site's listed position, with a row for each direction of the field. An element's sites are numbered in the structure's order.", "The listed frequencies are harmonic, at Γ and transverse, with each degenerate set given once. Stability away from Γ wasn't calculated.", "The values leave out spin–orbit coupling."], "caution": "Some of these results are doubtful; see the notes after them.", "structure": {"cell": {"a": 7.651, "b": 3.755, "c": 8.511, "beta": 98.19}, "sites": [["Sn", "2e", 0.1163, 0.25, 0.3408], ["Sn", "2e", 0.6715, 0.25, 0.1319], ["S", "2e", 0.1152, 0.25, 0.8987], ["S", "2e", 0.5564, 0.25, 0.8297], ["S", "2e", 0.7972, 0.25, 0.4401]], "relaxed_in": "r²SCAN+rVV10", "starting_structure": "a calculated one from the Alexandria database"}, "values": {"static_permittivity": 29.0, "electronic_permittivity": 10.2, "ionic_permittivity": 18.8, "refractive_index": 3.19, "principal_refractive_indices": [2.972, 3.269, 3.316], "birefringence": 0.345, "reflectance_below_the_gap": 0.273, "electronic_polarisability_Å3_per_formula_unit": 21.8, "static_permittivity_tensor": [[18.4, 0, 7.7], [0, 44.1, 0], [7.7, 0, 24.3]], "electronic_permittivity_tensor": [[8.99, 0, 0.52], [0, 11.0, 0], [0.52, 0, 10.5]], "born_charges_e": [{"site": "Sn1", "mean": 3.1, "tensor": [[1.97, 0, -0.17], [0, 3.77, 0], [0.14, 0, 3.57]]}, {"site": "Sn2", "mean": 4.5, "tensor": [[4.17, 0, 1.64], [0, 5.16, 0], [1.68, 0, 4.16]]}, {"site": "S1", "mean": -2.49, "tensor": [[-1.89, 0, -0.7], [0, -3.87, 0], [-0.73, 0, -1.72]]}, {"site": "S2", "mean": -2.46, "tensor": [[-2.51, 0, -0.45], [0, -2.77, 0], [-0.56, 0, -2.09]]}, {"site": "S3", "mean": -2.65, "tensor": [[-1.74, 0, -0.32], [0, -2.29, 0], [-0.54, 0, -3.92]]}], "infrared_active_frequencies_cm-1": [33, 66, 100, 130, 177, 191, 200, 237, 245, 284, 291, 299], "permittivity_that_each_adds": [7.18, 0.62, 0.33, 4.36, 0.93, 0.83, 2.36, 0.76, 0.56, 0.57, 0.02, 0.26], "other_optical_frequencies_cm-1": [52, 56, 78, 87, 120, 131, 165, 194, 197, 226, 239, 275, 276, 290, 312], "highest_polar_longitudinal_frequency_cm-1": 326}, "ground_state": {"method": "r²SCAN+rVV10", "program": "dft", "energy_above_hull_meV_per_atom": 72, "magnetic_order": "none"}, "notes_on_the_results": {"notes": ["Light that passes straight through the layers has indices of 3.228 and 3.316, which differ by 0.088. The least direct gap is only 0.81 eV in r²SCAN+rVV10, whose gaps are usually too narrow, so the electronic permittivity and the figures that grow with it may be too large. In our tests r²SCAN's ε∞ was 7% above measurement in GaAs, but 29% in Cu₂O, whose band edge has d states.", "For a field straight across the layers the static permittivity is 13.2. Of the 18.8 that the ions add to the mean permittivity, 7.18 comes from the vibration at 33 cm⁻¹ (kinetic energy 82% Sn and 18% S), 4.36 from that at 130 cm⁻¹ (73% S and 27% Sn) and 2.36 from that at 200 cm⁻¹ (81% S and 19% Sn). The polar vibrations' mean frequency, weighted by what each adds and taken over inverse squares, is 51 cm⁻¹.", "The lowest optical vibration's kinetic energy is 82% Sn and 18% S, and the highest one's 86% S and 14% Sn.", "The structure's symmetry forbids piezoelectricity.", "The remaining notes are on the crystal's structure and ground state.", "The crystal lies 72 meV per atom above another structure of this formula, a measured one (COD 9011236) in space group Pnma.", "At its size, the gap in r²SCAN+rVV10 is typically 20 to 40% too narrow, by our tests, and can be under half the real one."]}, "run_times": {"this_property": ["r²SCAN+rVV10 finite-difference Γ-point phonons with their ground state, 2 runs (10 atoms): 2.9 min (96 k-points) and 4.6 min (378 k-points) on 16 vCPUs (Intel Xeon).", "r²SCAN DFPT permittivity and Born charges with their ground state (10 atoms, 96 k-points, 490-point k-mesh for the density and further k-points of its own for the field's response): 3.5 min on 16 vCPUs (AMD EPYC).", "Together these used 2.9 vCPU-hours."]}}